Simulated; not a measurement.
{"material": "amorphous Sb₂₉Ge₂₁In₁₀Se₄₀", "family": "infrared chalcogenide glasses", "design": {"base": "Se", "second": "Ge", "second_percent": 21, "third": "In", "third_percent": 10, "fourth": "Sb", "fourth_percent": 29}, "nominal_atomic_percent": {"Ge": 21.0, "In": 10.0, "Sb": 29.0, "Se": 40.0}, "method": "One cell of this glass, which learned potentials quenched from the melt and DFT then relaxed. One cell's values scatter about the glass's. The melts were cooled under a load, which was chosen to bring six trial glasses near their measured densities. So fast a quench leaves more disorder than a real glass has, and the composition may really crystallise or unmix. VASP then calculated the cells in r²SCAN+rVV10 at one k-point, without spin. A cell counts as relaxed if no force is over 0.15 eV/Å. A learned potential proposes how the ions follow a strain or a field, and directions in which it slides are pinned. That can leave one cell's modulus a fifth too high. The moduli are Voigt's averages, an upper bound. Neighbours are counted within 0.4 Å of the sum of their covalent radii but not across four-membered rings, and their means are over the atoms. The mean bond length averages each kind of bond's median. The formation energy is from the elements' crystals and molecules, whose runs had their own cutoff and k-meshes, with no correction. The electrons' responses are plain r²SCAN's. The spectrum is of independent electrons on a finer mesh, with the empty bands raised by HSE06's shift. Tauc's line is fitted where α is 100,000 to 400,000 per cm. The index is at 1550 nm, from that spectrum alone. The index leaves out the defects' absorption, below the Tauc gap or under 0.25 eV in r²SCAN. A nearly gapless cell's index can be a fifth from the others'.", "check_against_measurements": {"summary": "Against measurements on chalcogenide films and glasses, this method's mean error, and its root-mean-square error in a change, were: density 3% low and 4% (32 cases, and 1 with no value); Young's modulus 14% low and 20% (32 cases); index 7% high and 11% (18 cases); dielectric constant κ 4% high and 24% (8 cases, and 2 with no value); Tauc gap 22% low and 29% (27 cases). Over amorphous materials of all sorts, they were 1% high and 2% for 50 bond lengths, and 1% high and 13% for 53 coordination numbers. Between like materials the Tauc gap did no better than predicting no change. There were too few cases to judge dielectric constant κ. No formation energy or thermal conductivity was compared.", "properties": {"density": {"bar": "met", "least_change_taken_as_resolved": "10%"}, "Young's modulus": {"bar": "missed, with an error in a change of 20%, against a bar of 13% and 44% for predicting no change", "least_change_taken_as_resolved": "22%"}, "refractive index": {"bar": "missed, with an error in a change of 11%, against a bar of 3.5% and 22% for predicting no change", "least_change_taken_as_resolved": "13%"}, "mean bond length": {"bar": "missed, with an error in a change of 2.7% among films, against a bar of 2% and 22% for predicting no change", "least_change_taken_as_resolved": "4%"}, "mean coordination number": {"bar": "missed, with an error in a change of 13% (15% among films), against a bar of 10% and 69% for predicting no change", "least_change_taken_as_resolved": "17%"}}, "failed": {"Tauc gap, between like materials": "an error in a change of 29%, against a bar of 9% and 24% for predicting no change"}}, "atoms_in_the_cell": {"Ge": 21, "In": 10, "Sb": 30, "Se": 41}, "density_g_per_cm3": 5.441, "youngs_modulus_gpa": 32.71, "mean_coordination": 3.157, "mean_bond_length_angstrom": 2.655, "formation_energy_ev_per_atom": -0.159, "static_dielectric_constant": 26.613, "refractive_index": 4.193, "tauc_gap_ev": 0.682, "bulk_modulus_gpa": 25.009, "shear_modulus_gpa": 12.757, "electronic_dielectric_constant": 14.236, "hse06_gap_between_levels_at_gamma_ev": 0.922, "failures": [], "structure_from_the_learned_potential": {"cubic_cell_side_angstrom": 14.222, "positions_angstrom": {"Ge": [[14.166, 11.363, 12.904], [6.879, 6.663, 2.041], [8.487, 14.06, 3.582], [8.585, 2.748, 0.839], [0.793, 4.277, 6.466], [8.344, 2.99, 9.458], [0.03, 13.798, 13.146], [11.107, 8.835, 12.721], [2.871, 3.743, 5.353], [1.461, 9.058, 1.127], [8.258, 0.219, 1.109], [8.997, 12.256, 6.415], [1.168, 0.666, 6.444], [6.336, 9.123, 13.273], [2.219, 7.317, 4.803], [7.359, 4.247, 2.371], [3.316, 2.139, 12.794], [12.212, 12.048, 8.715], [5.119, 9.559, 1.201], [9.026, 13.994, 8.323], [10.519, 3.396, 8.449]], "In": [[1.338, 4.89, 10.872], [12.878, 6.349, 3.397], [5.657, 10.346, 9.899], [4.988, 7.847, 6.993], [5.924, 13.008, 12.722], [0.598, 12.709, 2.217], [8.175, 2.841, 5.527], [8.283, 6.354, 7.805], [2.014, 12.328, 9.266], [12.074, 0.282, 10.276]], "Sb": [[13.632, 12.977, 5.652], [13.65, 8.597, 9.809], [6.872, 10.607, 2.88], [3.398, 1.989, 9.036], [6.457, 11.646, 6.204], [9.225, 9.909, 1.363], [10.009, 12.897, 11.472], [10.864, 7.405, 8.634], [0.253, 2.3, 2.883], [8.464, 1.554, 11.698], [0.58, 2.5, 8.392], [12.411, 5.501, 0.7], [0.917, 6.845, 7.133], [8.294, 7.529, 14.187], [4.532, 5.483, 13.324], [10.467, 13.152, 0.096], [12.018, 9.851, 5.324], [11.035, 5.442, 11.864], [7.639, 8.064, 4.204], [10.456, 8.308, 3.422], [12.175, 10.816, 11.177], [11.024, 3.255, 2.006], [0.981, 4.573, 0.635], [2.383, 10.172, 12.661], [10.382, 10.354, 7.629], [4.749, 3.945, 7.191], [12.379, 5.006, 9.375], [2.598, 1.364, 4.269], [2.252, 8.32, 10.46], [12.22, 1.218, 14.023]], "Se": [[12.497, 7.299, 6.035], [3.492, 6.036, 8.226], [11.314, 1.204, 7.871], [9.64, 7.748, 11.023], [4.183, 3.396, 0.59], [11.604, 2.47, 11.831], [9.998, 1.402, 4.458], [0.067, 11.114, 7.868], [3.878, 8.973, 4.969], [3.67, 12.105, 11.46], [6.395, 13.939, 4.813], [12.979, 0.161, 3.235], [3.249, 9.867, 8.594], [0.531, 0.052, 10.794], [13.322, 3.85, 4.759], [3.137, 13.836, 7.401], [9.494, 5.078, 3.201], [1.837, 14.14, 0.441], [13.085, 7.346, 12.119], [9.966, 4.521, 6.431], [13.606, 10.655, 0.957], [3.013, 5.36, 3.64], [3.994, 3.92, 11.106], [8.133, 3.835, 12.993], [0.789, 2.938, 12.904], [6.102, 13.393, 1.012], [6.257, 12.621, 8.639], [9.801, 12.111, 4.129], [7.198, 5.005, 9.762], [7.077, 8.906, 8.074], [2.082, 6.465, 13.242], [5.987, 0.865, 11.266], [0.526, 8.346, 3.437], [6.159, 2.942, 3.934], [3.162, 10.728, 1.895], [7.333, 1.604, 7.751], [4.57, 7.244, 1.596], [7.459, 10.932, 12.107], [5.237, 8.126, 11.437], [6.562, 6.001, 5.796], [1.43, 11.868, 4.49]]}}, "structure_relaxed_by_dft": {"cubic_cell_side_angstrom": 14.291, "positions_angstrom": {"Ge": [[14.188, 11.415, 13.088], [6.904, 6.848, 2.214], [8.434, 14.193, 3.401], [8.533, 2.966, 0.701], [0.849, 4.319, 6.481], [8.384, 2.829, 9.414], [14.124, 13.87, 13.294], [11.519, 8.468, 12.961], [2.968, 3.708, 5.456], [1.54, 9.243, 1.174], [8.066, 0.351, 0.886], [9.293, 12.335, 6.21], [1.219, 0.747, 6.558], [6.261, 9.078, 13.266], [2.392, 7.312, 4.82], [7.382, 4.404, 2.37], [3.119, 2.293, 12.872], [12.362, 12.099, 8.974], [5.195, 9.704, 1.14], [9.25, 14.064, 8.082], [10.588, 3.31, 8.501]], "In": [[1.176, 5.085, 10.895], [12.99, 6.444, 3.544], [6.007, 10.089, 9.791], [5.317, 7.503, 6.818], [5.665, 13.108, 12.507], [0.598, 12.784, 2.334], [8.168, 3.057, 5.495], [8.539, 6.206, 7.926], [2.509, 12.231, 9.084], [11.978, 0.245, 10.358]], "Sb": [[13.82, 13.053, 5.807], [13.81, 8.755, 9.846], [7.307, 10.799, 2.46], [3.293, 2.083, 9.316], [6.714, 11.586, 6.106], [9.717, 9.83, 1.131], [9.541, 13.153, 10.929], [10.898, 7.308, 9.078], [0.284, 2.289, 2.867], [8.277, 1.386, 11.66], [0.507, 2.597, 8.451], [12.467, 5.79, 0.801], [1.061, 6.895, 7.153], [8.272, 7.566, 0.027], [4.517, 5.579, 13.611], [9.966, 13.041, 13.988], [12.168, 9.84, 5.369], [10.456, 5.026, 12.444], [7.596, 8.498, 4.238], [10.435, 8.312, 3.526], [12.29, 10.662, 11.353], [10.998, 3.419, 1.913], [0.902, 4.718, 0.74], [2.438, 10.471, 12.831], [10.557, 10.45, 7.658], [4.795, 3.755, 7.419], [12.123, 4.838, 10.018], [2.589, 1.371, 4.305], [2.255, 8.512, 10.75], [11.895, 0.855, 14.251]], "Se": [[12.736, 7.342, 6.131], [3.67, 6.015, 8.236], [11.471, 1.151, 7.84], [9.675, 7.62, 11.4], [4.115, 3.397, 0.631], [11.356, 2.312, 12.14], [9.92, 1.504, 4.312], [0.231, 11.295, 8.024], [4.12, 8.923, 5.02], [3.114, 12.706, 11.645], [6.392, 13.843, 4.713], [13.068, 0.18, 3.407], [3.454, 9.784, 8.78], [0.243, 0.236, 11.039], [13.456, 3.891, 4.748], [3.291, 14.063, 7.414], [9.541, 5.191, 3.234], [1.64, 0.059, 0.527], [13.443, 7.216, 12.015], [10.246, 4.45, 6.471], [13.651, 10.728, 1.108], [3.277, 5.345, 3.762], [3.822, 4.087, 11.191], [7.992, 4.138, 12.914], [0.588, 3.162, 13.024], [5.796, 13.862, 0.681], [6.312, 12.458, 8.557], [9.94, 12.317, 3.826], [7.19, 4.827, 9.747], [7.307, 8.78, 7.934], [2.113, 6.594, 13.529], [5.829, 0.822, 10.931], [0.716, 8.372, 3.439], [6.215, 2.869, 3.733], [3.281, 10.875, 2.002], [7.425, 1.496, 7.602], [4.602, 7.366, 1.666], [7.249, 10.978, 12.105], [5.385, 7.926, 11.414], [7.014, 5.745, 5.811], [1.536, 11.962, 4.597]]}}, "run_times": ["melt and quench on a learned NEP in LAMMPS, and an anneal on PET-MAD-S 1.6, 6 runs (98 to 102 atoms): 1,141 to 1,363 s each on 4 vCPUs (AMD EPYC).", "r²SCAN+rVV10 relaxation in VASP, 6 runs (98 to 102 atoms): 619 to 1,819 s each on 16 vCPUs (AMD EPYC).", "r²SCAN response to a field in VASP, 2 runs (98 to 102 atoms): 1,917 to 2,310 s each on 16 vCPUs (AMD EPYC, Intel Xeon).", "r²SCAN+rVV10 force constants in VASP, 2 runs (98 to 102 atoms): 474 to 492 s each on 16 vCPUs (AMD EPYC, Intel Xeon).", "r²SCAN+rVV10 elastic constants in VASP, 6 runs (98 to 102 atoms): 687 to 2,176 s each on 16 vCPUs (AMD EPYC, Intel Xeon).", "HSE06 levels in VASP, 4 runs (98 to 102 atoms): 175 to 213 s each on 16 vCPUs (AMD EPYC, Intel Xeon).", "r²SCAN optical spectrum in VASP, 4 runs (98 to 102 atoms): 397 to 665 s each on 16 vCPUs (AMD EPYC).", "r²SCAN response to a field in VASP, with no result, 2 runs: 85 to 129 s each on 16 vCPUs (AMD EPYC)."]}